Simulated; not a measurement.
{"formula": "Pr2Be2GeO7", "space_group": "P-42_1m", "property": "Pockels effect", "method": {"name": "r²SCAN perturbation theory for χ⁽²⁾, the Raman tensors, the Born charges and the vibrations at Γ, in a clamped cell at 0 K and at low optical frequency", "program": "Our DFT code, with our own scripts for combining those by Veithen, Gonze and Ghosez's formula", "known_error": "In our tests on ten bulk crystals with gaps over 1.5 eV in r²SCAN, a main entry was typically 16% from the measured one and 0.6 to 1.3 times it, but three or four times off against films of AlN and GaN, and other entries were rougher."}, "notes": ["r is in Voigt's notation, with x, y and z along a, b and c. Symmetry gives the entries that aren't listed, and all change sign in the inverted crystal.", "Each largest value is over all polarisations of the light and directions of the field. The field's sense, which isn't given, is the one that makes r positive, and its parts' signs follow that.", "A field E changes the refractive index n by −n³rE/2.", "A direction in square brackets is a lattice vector's.", "The tests that give the known error had no compound of Pr.", "The remaining notes are on the crystal's structure and ground state.", "Pr is calculated as trivalent, with its 4f electrons held in the core, so their moment and levels are left out. Its PAW file is pslibrary's, regenerated with an added f projector that was set by agreement with VASP.", "Pr's filled 4f level can really lie above the anions' bands, and narrow the gap greatly.", "The gap in r²SCAN is usually too narrow, unless a real 4f level lies inside it."], "values": {"largest_r_pm_per_V": 0.19, "largest_n3r_pm_per_V": 1.38, "largest_n3r_over_the_permittivity_along_the_field_pm_per_V": 0.14, "of_the_largest_r": {"light_polarised": "along [110]", "field": "along c", "electrons_part_pm_per_V": 0.13, "ions_part_pm_per_V": 0.06, "clamped_permittivity_along_the_field": 9.7, "vibrations_that_give_most": [{"frequency_cm-1": 196, "part_pm_per_V": -0.28, "kinetic_energy": "47% on Pr, 30% on Ge and 23% on O"}, {"frequency_cm-1": 383, "part_pm_per_V": 0.23, "kinetic_energy": "94% on O"}, {"frequency_cm-1": 898, "part_pm_per_V": 0.17, "kinetic_energy": "84% on Be and 15% on O"}]}, "r_pm_per_V": {"r63": -0.19, "r41": -0.09}, "electrons_parts_pm_per_V": {"r63": -0.13, "r41": -0.14}, "ions_parts_pm_per_V": {"r63": -0.06, "r41": 0.05}, "refractive_indices_for_light_polarised": {"across c": 1.921, "along c": 1.875}}, "structure": {"cell": {"a": 7.627, "c": 4.925}, "sites": [["Pr", "4e", 0.1597, 0.6597, 0.4956], ["Be", "4e", 0.367, 0.867, 0.0392], ["Ge", "2a", 0, 0, 0], ["O", "2c", 0, 0.5, 0.8324], ["O", "4e", 0.3583, 0.8583, 0.7196], ["O", "8f", 0.0769, 0.1732, 0.7987]], "relaxed_in": "r²SCAN", "starting_structure": "a measured one from the Crystallography Open Database"}, "ground_state": {"method": "r²SCAN", "program": "our DFT code", "energy_above_hull_meV_per_atom": 0, "magnetic_order_without_4f_moments": "none"}, "notes_on_the_results": {"notes": ["The electrons' response keeps r²SCAN's own gap, which is about 5.0 eV on its k-mesh, though a mesh can miss the band edges. The cell is clamped, as above its acoustic resonances, so the part that a piezoelectric strain adds is left out.", "The product n³r is largest for about the same light and field as r.", "The ratio of n³r to the clamped permittivity along the field is largest for about the same light and field as r."]}, "run_times": {"this_property": ["Our DFT code, r²SCAN DFPT Raman tensors and χ⁽²⁾ with their ground state (24 atoms, 16 k-points, 96-point k-mesh for the field's response in a reduced basis): 13 min on 16 vCPUs (Intel Xeon).", "Our DFT code, r²SCAN DFPT Γ-point phonons, permittivity and Born charges with their ground state (24 atoms, 45 k-points, 96-point k-mesh for the field's response in a reduced basis): 6.4 min on 16 vCPUs (AMD EPYC).", "Together these used 5.3 vCPU-hours."]}}